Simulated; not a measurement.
{"formula": "BaMnAsF", "space_group": "P4/nmm", "property": "effective masses", "method": {"name": "r²SCAN without spin–orbit coupling or phonons, as the bare bands' conductivity masses, averaged over each edge's carriers at 300 K", "program": "The DFT code and BoltzTraP2 26.3.1", "known_error": "We have no test on magnets, whose masses depend strongly on the functional."}, "notes": ["A carrier's mass is the harmonic mean over directions.", "The distance to the next band is the least at one k-point, among the states within 0.1 eV of the edge.", "Spin–orbit coupling splits a degenerate valence top, and can make the holes' density-of-states mass lighter.", "The moments are held in their order, which a real crystal may have lost at 300 K. Another order, even of nearly the same energy, can halve or double a heavy mass.", "Values are capped at 50 mₑ. A heavier mass is only rough, and the interpolation's noise can make it far too light.", "The remaining notes are on the crystal's structure and ground state.", "r²SCAN can choose the wrong magnetic order, or give one to a crystal that really has none."], "caution": "Some of these results are doubtful; see the notes after them.", "structure": {"origin_choice": 2, "cell": {"a": 4.267, "c": 9.604}, "sites": [["Ba", "2c", 0.25, 0.25, 0.3391], ["Mn", "2a", 0.75, 0.25, 0], ["As", "2c", 0.25, 0.25, 0.8492], ["F", "2b", 0.75, 0.25, 0.5]], "relaxed_in": "r²SCAN", "starting_structure": "a calculated one from the Open Quantum Materials Database"}, "values": {"electron_mass_mₑ": 2.8, "electron_masses_by_direction_mₑ": {"in the ab plane": 2.0, "along c": 10}, "electron_density_of_states_mass_mₑ": 5.5, "effective_density_of_conduction_states_at_300_K_per_cm3": 3.3e+20, "conduction_bottom_at": "M", "distance_to_the_next_conduction_band_of_its_spin_eV": 0.0, "hole_mass_mₑ": 0.72, "hole_masses_by_direction_mₑ": {"in the ab plane": 0.48, "along c": "over 50"}, "hole_density_of_states_mass_mₑ": 3.3, "effective_density_of_valence_states_at_300_K_per_cm3": 1.5e+20, "valence_top_at": "Γ", "distance_to_the_next_valence_band_of_its_spin_eV": 0.0}, "ground_state": {"method": "r²SCAN", "program": "dft", "energy_above_hull_meV_per_atom": 0, "magnetic_order": "antiferromagnetic"}, "notes_on_the_results": {"notes": ["Two bands of one spin meet at the conduction bottom.", "Holes, whose edge lies at Γ: 0.48 mₑ in the ab plane and 580 along c, with a harmonic mean of 0.72. Their density-of-states mass, with all bands and valleys, is 3.28 mₑ. Two bands of one spin meet at the edge.", "HSE06 puts the conduction bottom at Γ, so the electrons' masses may differ from these.", "The remaining notes are on the crystal's structure and ground state.", "Without a U, the gap in r²SCAN of a compound with moments on an open d shell can be several times too narrow."]}, "run_times": {"this_property": ["r²SCAN single point with band energies, 2 runs (8 atoms, 216 k-points, spin-polarised): 21 s (bands at 1 k-point) and 69 s (bands at 40 k-points) on 4 vCPUs.", "r²SCAN single point with band energies, 5 runs (8 atoms, 216 k-points, spin-polarised): from 36 s (bands at 208 k-points) to 58 s (bands at 320 k-points) on 16 vCPUs, summing to 3.8 min.", "BoltzTraP2, band interpolation and Boltzmann transport (8 atoms, 10 bands, 703 irreducible k-points): 18 s on 4 vCPUs (Intel Xeon).", "Together these used 68 vCPU-minutes."]}}